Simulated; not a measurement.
{"formula": "Fe4CoSiB2", "space_group": "I4/mcm", "property": "plasma frequency and Fermi velocity", "method": {"name": "r²SCAN", "program": "The DFT code and BoltzTraP2 26.3.1", "known_error": "In our tests on 28 metals, its plasma frequencies missed the measured ones by 13% in the median and were mostly too high, most of all in the magnets Fe and FeSn, at 1.7 and 2.6 times the measured."}, "notes": ["BoltzTraP2 interpolated the bands from 301 irreducible k-points. The sums over the Fermi surface are at 300 K, without spin–orbit coupling. The plasma frequency is Drude's, unscreened. All electrons are taken to have one mean free path λ, which isn't calculated. Correlations that make electrons heavier are left out.", "These are the figures of the magnetic order that is given, and can change much with that order.", "The remaining notes are on the crystal's structure and ground state.", "r²SCAN puts the magnetic metals Cr, Fe and Co too low in energy beside many of their compounds, so one that has been made can seem unstable, most of all where that element is among its competing phases.", "r²SCAN can give a metal moments that are too large, or that the real one lacks, and can choose the wrong order."], "structure": {"cell": {"a": 5.522, "c": 10.173}, "sites": [["Fe", "16l", 0.1661, 0.6661, 0.1396], ["Co", "4c", 0, 0, 0], ["Si", "4a", 0, 0, 0.25], ["B", "8h", 0.3792, 0.8792, 0]], "relaxed_in": "r²SCAN", "starting_structure": "a calculated one from the Materials Project"}, "values": {"plasma_frequency_eV": 3.83, "rms_fermi_velocity_1e5_m_per_s": 2.82, "resistivity_times_mean_free_path_1e-16_ohm_m2": 12.3, "lowest_plasma_frequency_eV": 3.78, "highest_plasma_frequency_eV": 3.94, "resistivity_times_mean_free_path_along_best_axis_1e-16_ohm_m2": 11.1, "resistivity_times_mean_free_path_along_worst_axis_1e-16_ohm_m2": 13.0, "spin_polarisation_of_current_percent": 56}, "ground_state": {"method": "r²SCAN", "program": "dft", "energy_above_hull_meV_per_atom": 82, "magnetic_order": "ferromagnetic"}, "notes_on_the_results": {"notes": ["The plasma frequency is 3.78 eV in the ab plane and 3.94 along c, with a root mean square of 3.83.", "The resistivity times λ is 13.0 × 10⁻¹⁶ Ω m² in the ab plane and 11.1 along c, with a harmonic mean of 12.3.", "The mean plasma frequency is 3.38 eV for the majority spin and 1.80 eV for the minority spin, which add in squares. In these sums the two spins have 0.16 and 0.53 states per eV and atom, with root-mean-square velocities of 5.23 and 1.51 × 10⁵ m/s. With one relaxation time, the current's spin polarisation is 56%, in favour of the majority spin."]}, "run_times": {"this_property": ["r²SCAN single point with band energies, 5 runs (16 atoms, 600 k-points, spin-polarised): from 18 s (bands at 50 k-points) to 39 s (bands at 301 k-points) on 16 vCPUs (AMD EPYC), summing to 2.5 min.", "BoltzTraP2, band interpolation and Boltzmann transport, 3 runs (16 atoms, 20 bands): from 11 s (50 irreducible k-points) to 14 s (153 irreducible k-points) on 4 vCPUs (Intel Xeon), summing to 38 s.", "Together these used 43 vCPU-minutes."]}}